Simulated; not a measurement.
{"formula": "Bi2FeTiO6", "space_group": "Pm", "property": "spontaneous polarisation and its reversal", "method": {"name": "r²SCAN+U (U = 2.5 eV on Fe and 1.4 eV on Ti), with a search for a non-polar structure from which the Berry phase could be followed, at 0 K", "program": "The DFT code, with our own scripts for that search", "known_error": "The error of these figures isn't known, since our tests against measurement counted no such run."}, "notes": ["References were sought only in the cell of the crystal's magnetic order. An antipolar order that needs a larger cell wasn't tried, and could lie far lower, even below the crystal.", "The values leave out spin–orbit coupling.", "The remaining notes are on the crystal's structure and ground state.", "In our tests on oxides, the gap in r²SCAN with a U missed measured ones by 0.5 eV on average, and was about as often too wide as too narrow.", "With spin–orbit coupling a gap in r²SCAN+U is usually too narrow, so it needn't be nearer the real one than the gap without.", "r²SCAN+U can choose the wrong magnetic order, or give one to a crystal that really has none."], "caution": "Some of these results are doubtful; see the notes after them.", "structure": {"cell": {"a": 4.851, "b": 5.385, "c": 5.381, "beta": 91.06}, "sites": [["Bi", "1a", 0, 0, 0], ["Bi", "1b", 0.0307, 0.5, 0.5406], ["Fe", "1a", 0.4573, 0, 0.5546], ["Ti", "1b", 0.4256, 0.5, 0.0709], ["O", "1a", 0.8438, 0, 0.62], ["O", "1b", 0.7889, 0.5, 0.0712], ["O", "2c", 0.2868, 0.2596, 0.821], ["O", "2c", 0.2952, 0.2621, 0.3093]], "relaxed_in": "r²SCAN+U (U = 2.5 eV on Fe and 1.4 eV on Ti)", "starting_structure": "a calculated one from the Alexandria database"}, "values": {"spontaneous_polarisation_μC_per_cm2": null, "switching_barrier_upper_bound_meV_per_atom": null, "polar_well_depth_upper_bound_meV_per_atom": null, "ideal_switching_field_upper_bound_MV_per_cm": null}, "ground_state": {"method": "r²SCAN+U", "program": "dft", "energy_above_hull_meV_per_atom": 46, "magnetic_order": "antiferromagnetic"}, "notes_on_the_results": {"notes": ["No polarisation or barrier is given. The reference is a non-polar structure halfway to the reversed crystal, but it came out with no gap, or one under 0.15 eV, which in a magnet may be a failing of the calculation. Each atom is taken straight to a nearby place of its kind in the reversed copy, so routes on which a group turns far, and most on which layers slide, aren't tried.", "Relaxed with its symmetry held, the reference has space group P4/mmm, and came out 233 meV per atom above the crystal.", "With its own axes and origin, it has a = 5.562 Å and c = 3.924 Å, with Bi at 2e (0, 0.5, 0.5), Fe at 1a (0, 0, 0), Ti at 1c (0.5, 0.5, 0), O at 1b (0, 0, 0.5), O at 1d (0.5, 0.5, 0.5) and O at 4j (0.2541, 0.2541, 0).", "This reference did relax, but we give no depth for the polar well where a calculation on its route failed or is in doubt.", "With a U this crystal's electrons have several states, which weren't searched again in the reference. That could therefore lie lower, so its energy, the well's depth and the field aren't given as values. Where a reference slides back into the crystal, it is relaxed again from a symmetric filling of the orbitals, which can leave it tens of meV per atom too high.", "The remaining notes are on the crystal's structure and ground state.", "Another structure of this formula, one from the Materials Project in space group P1, lies 7 meV per atom below the crystal."]}, "run_times": {"this_property": ["r²SCAN+U relaxation, 2 runs (20 atoms, spin-polarised): 53 s (4×4×4 k-mesh, 9 steps) and 61 s (192 k-points, 5 steps) on 16 vCPUs (Intel Xeon).", "r²SCAN+U single point (20 atoms, 8×8×8 k-mesh, spin-polarised): 2.3 min on 16 vCPUs (Intel Xeon).", "Together these used 67 vCPU-minutes."]}}